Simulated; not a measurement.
{"formula": "CaTi5O11", "space_group": "Pnma", "property": "pair of antisites", "of": {"defect": "Ca and Ti on each other's sites", "charge": 0}, "method": {"name": "r²SCAN supercell, relaxed in a fixed cell", "program": "dft", "known_error": "It wasn't checked against measurement; in seven tests a larger cell changed it by up to 0.34 eV, and may change it by more where the two atoms aren't neighbours or leave their sites."}, "notes": ["Two nearby atoms of unlike elements, from among Ca and Ti, were exchanged in a supercell of 204 atoms that repeats every 11.3 Å, and all atoms were relaxed in the fixed cell.", "Only the neutral defect was calculated, though in a crystal with a gap a charged one may cost less.", "An element's sites are numbered in the order in which the structure lists them.", "The remaining notes are on the crystal's structure and ground state.", "In a wide-gap oxide of Ti, V, Nb, Ta, Mo or W, the gap in r²SCAN is typically 0 to 15% below the measured edge of absorption, by our tests."], "values": {"energy_to_exchange_two_nearby_atoms_eV": 2.46}, "structure": {"cell": {"a": 12.047, "b": 17.791, "c": 3.767}, "sites": [["Ca", "4c", 0.1191, 0.25, 0.0066], ["Ti", "4c", 0.4067, 0.25, 0.9729], ["Ti", "8d", 0.0668, 0.0775, 0.5004], ["Ti", "8d", 0.2283, 0.5752, 0.5007], ["O", "4c", 0.4235, 0.25, 0.5015], ["O", "8d", 0.0456, 0.1779, 0.5013], ["O", "8d", 0.0793, 0.5452, 0.5003], ["O", "8d", 0.1063, 0.0765, 0.0007], ["O", "8d", 0.2097, 0.675, 0.4993], ["O", "8d", 0.2403, 0.0544, 0.5006]], "relaxed_in": "r²SCAN", "starting_structure": "a calculated one from the Materials Cloud three-dimensional crystals database, as copied in the data set Massive Atomic Diversity"}, "ground_state": {"method": "r²SCAN", "program": "dft", "energy_above_hull_meV_per_atom": 1, "magnetic_order": "none"}, "notes_on_the_results": {"notes": ["The cheapest pair is Ca–Ti1 (3.13 Å), whose exchange takes 2.46 eV.", "The mean distance to the atoms that were nearest to each site goes from 2.44 to 2.15 Å with Ti on Ca's site (7 O, which end at 1.87 to 2.49 Å) and from 1.92 to 2.20 Å with Ca on Ti1's site (4 O). The distances that shorten by 0.4 Å or more, to under 3.6 Å, are 3 O–Ti from 2.41 to 1.88 Å, 2 O–Ti from 3.78 to 3.21 Å, 2 O–Ti from 3.78 to 3.35 Å, 2 O–O from 3.50 to 2.73 Å, 2 O–O from 3.49 to 2.87 Å and 3 O–O from 3.77 to 3.16 Å. Besides, 2 O move by 0.7 Å.", "The crystal's gap in r²SCAN is 3.02 eV, and the swap leaves no level deep in it, and no free electrons or holes. Its empty levels lie down to about 0.1 eV under the conduction band.", "A learned potential (PET-OMat) gave DFT its first guesses, and found no other low minimum by pushing the atoms around this pair, leaving aside any in which it goes back. Also relaxed: Ca–Ti1 (3.22 Å), 0.01 eV higher; Ca–Ti1 (3.47 Å) from a pushed guess, 0.07 eV higher; Ca–Ti1 (3.47 Å) from its first guess, 0.09 eV higher; Ca–Ti3 (3.61 Å), 0.17 eV higher; Ca–Ti2 (3.64 Å), 0.60 eV higher; Ca–Ti2 (3.67 Å), 0.60 eV higher."]}, "run_times": {"this_property": ["Choice of a supercell: 1 s on 16 vCPUs (AMD EPYC).", "The learned potential PET-OMat, relaxations of a supercell with an antisite pair (204 atoms, 6 defect positions): 4.4 min on 16 vCPUs (AMD EPYC).", "r²SCAN relaxation in a fixed cell, 8 runs (204 atoms, 4 k-points): from 2.2 min (6 steps) to 4.2 min (9 steps) on 16 vCPUs (AMD EPYC), summing to 26 min.", "r²SCAN single point, 19 runs: from 21 s (68 atoms, 24 k-points) to 4.3 min (204 atoms, 4 k-points, spin-polarised) on 16 vCPUs (AMD EPYC), summing to 55 min.", "r²SCAN single point (68 atoms, 12 k-points): 39 s on 4 vCPUs (AMD EPYC).", "Together these used 23 vCPU-hours.", "Its runs, timed or not, include those on the perfect crystal."]}}